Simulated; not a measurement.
{"formula": "C8H6CuN3", "space_group": "P2_1/c", "property": "refractive index and optical absorption", "method": {"name": "r²SCAN+rVV10 by independent particles, moved to HSE06's gap, without excitons, local fields, phonons or spin–orbit coupling", "program": "dft", "known_error": "In our tests on 54 crystals with direct gaps over 1.2 eV, it missed the refractive index measured below the gap by 3% on average, while Abbe numbers were about a quarter too high, and absorption near the edge was often only half the measured."}, "notes": ["Local fields would lower the index and the absorption most for light polarised perpendicular to its layers. In our tests on four layered semiconductors, that index less the one within the layers was 0.2 to 0.6 too high, so a large birefringence may be half the real one, and a small one many times too small or of the wrong sign.", "The onsets share the error of HSE06's gap. In our tests on 80 compounds of Cu or Ag, HSE06 missed the measured gap by 0.35 eV on average, and was usually too narrow.", "Coordinates of k are in the reciprocal axes of the conventional cell.", "The remaining notes are on the crystal's structure and ground state.", "The gap in r²SCAN+rVV10 is typically 20 to 30% too narrow, by our tests."], "values": {"refractive_index_at_long_wavelengths": 2.04, "electronic_permittivity": 4.16, "refractive_index_at_589_nm": 2.22, "refractive_index_at_589_nm_by_polarisation": {"at 5° from c": 2.15, "along b": 2.23, "nearly perpendicular to the bc plane": 2.28}, "birefringence_at_long_wavelengths": 0.118, "birefringence_at_589_nm": 0.133, "abbe_number": null, "onset_of_direct_absorption_at_1_per_μm_eV": 2.63, "onset_above_band_gap_eV": 0.09, "onset_of_direct_absorption_at_10_per_μm_eV": 2.69, "direct_absorption_at_589_nm_per_μm": 0, "efficiency_of_an_ideal_solar_cell_0.5_μm_thick_by_direct_absorption_percent": 9.5}, "structure": {"cell": {"a": 5.902, "b": 12.58, "c": 10.625, "beta": 120.73}, "sites": [["Cu", "4e", 0.1005, 0.056, 0.2292], ["C", "4e", 0.0731, 0.2439, 0.8751], ["C", "4e", 0.1661, 0.1634, 0.9773], ["C", "4e", 0.1992, 0.0586, 0.6765], ["C", "4e", 0.4039, 0.7, 0.4797], ["C", "4e", 0.4365, 0.1397, 0.0558], ["C", "4e", 0.4401, 0.0645, 0.6852], ["C", "4e", 0.4604, 0.5574, 0.3345], ["C", "4e", 0.4855, 0.2212, 0.4155], ["N", "4e", 0.2112, 0.5181, 0.2702], ["N", "4e", 0.2277, 0.1974, 0.3432], ["N", "4e", 0.3946, 0.0086, 0.2154], ["H", "4e", 0.0283, 0.1161, 0.9924], ["H", "4e", 0.0233, 0.1049, 0.611], ["H", "4e", 0.1357, 0.7377, 0.1866], ["H", "4e", 0.1927, 0.6868, 0.4236], ["H", "4e", 0.393, 0.6727, 0.1114], ["H", "4e", 0.5028, 0.1159, 0.6275]], "relaxed_in": "r²SCAN+rVV10", "starting_structure": "a measured one from the Crystallography Open Database"}, "ground_state": {"method": "r²SCAN+rVV10", "program": "dft", "energy_above_hull_meV_per_atom": 205, "magnetic_order": "none"}, "notes_on_the_results": {"notes": ["Every transition is moved up by 1.09 eV, which makes the least direct gap 2.63 eV, as in HSE06. The band gap in HSE06 is 2.55 eV, and without phonons nothing is absorbed between the two.", "The transition across r²SCAN+rVV10's least direct gap, at the zone-boundary point k = (0.5, 0, 0), is weak: its Kane energy 2|p|²/m is 0.01 eV, as a mean over polarisations. That is summed over the 2 transitions within about 0.03 eV of the lowest. The first transition at that point whose mean Kane energy is 1 eV or more lies 1.80 eV higher. But absorption is strong just above that gap, so the transition across the least direct gap doesn't describe the edge.", "The polarisations' onsets lie close together: their spread, from where one reaches 1 per μm to where all do, is 0.02 eV.", "Up to 10 eV, the mean ε₂, smoothed by 0.1 eV, has 6 peaks, of which the lowest in energy and the most prominent are 2.9 at 2.9 eV, 5.3 at 3.9 eV, 3.0 at 5.6 eV and 4.6 at 6.5 eV.", "The mean index rises by 0.3147 from 656 to 486 nm, for an Abbe number of 3.9, which doesn't count, since the crystal absorbs at or near those wavelengths.", "Sunlight (AM1.5G) offers 5.6 mA/cm² above the band gap of 2.55 eV, of which a film 500 nm thick on a mirror, with no reflection at its front, absorbs 4.6 by direct transitions. With only the radiative loss of a perfect absorber with that gap, a film's efficiency would be 9.5%.", "The remaining notes are on the crystal's structure and ground state.", "Its volume ends 7% smaller than in the measured structure from which it began. The calculation leaves out thermal and zero-point expansion."]}, "run_times": {"this_property": ["HSE06 single point with band energies (72 atoms, 16 k-points, bands at 4 k-points): 26 s on 32 vCPUs (AMD EPYC).", "r²SCAN+rVV10 single point with independent-particle optics (72 atoms, 36 k-points, 18-point k-mesh for the optics, 312 bands, k·p interpolation between the k-points): 50 s on 16 vCPUs (AMD EPYC).", "r²SCAN+rVV10 single point with independent-particle optics (72 atoms, 36 k-points, 1 k-point for the optics, 92 empty bands): 46 s on 16 vCPUs (AMD EPYC).", "Together these used 39 vCPU-minutes."]}}